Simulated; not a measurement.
{"formula": "La2Co2Zn", "space_group": "C2/c", "property": "orbital make-up of the electronic states", "method": {"name": "r²SCAN, with Löwdin's projections of the states", "program": "our DFT code", "known_error": "In our tests on 61 crystals, our DFT code and VASP agreed within 0.05 eV on a centre and 1 point on a share nine times in ten, but another choice of orbitals often changes a share by 10 to 60% of itself, and typically moves a centre by 0.1 eV, or by 0.3 for an early metal's d and 0.7 for a metal's p."}, "notes": ["Our DFT code projects the states on free atoms' orbitals, made orthogonal by Löwdin's method, and our own script averages over energy, so counts and shares are approximate.", "A shell's centre is the mean energy of the middle 80% of its filled states, over all its element's atoms, and its marks are the means around their 10% and 90% points. Its count includes its share of the bonds, so a formally empty shell has one too.", "In our tests against measurement (in arXiv:1505.05245 and arXiv:2007.11150), r²SCAN put the d states of Zn and Cd 1.6 to 3.2 eV too high.", "Energies are from the Fermi level, and states are counted down to −12 eV, or −17 for La 5d and Zn 3d. A shell may have gaps between its marks, so its centre is a mean and needn't be a level. Weight in a distant band can pull a mark far out, and the centre too.", "Densities of states are of both spins, and are converged to about 5%, except beside narrow peaks and in dips. Those at the Fermi level are averaged over about 0.1 eV, so beside a steep edge they take in its tail.", "The rest of the states lies in shells that aren't named, such as most elements' outer s, or in no orbital, as between the atoms. Most metals' empty p shells aren't projected on, so their neighbours' counts and shares take in part of that weight.", "The d shell of La is wide enough to take in part of the neighbours' states, so its weight in the filled states and at the Fermi level can be too high.", "The f shell of La is empty in the free atom, so its count is mixed in from other states, and its weight in the filled states and at the Fermi level depends much on the projection.", "The remaining notes are on the crystal's structure and ground state.", "r²SCAN puts the magnetic metals Cr, Fe and Co too low in energy beside many of their compounds, so one that has been made can seem unstable, most of all where that element is among its competing phases.", "r²SCAN can give a metal moments that are too large, or that the real one lacks, and can choose the wrong order."], "caution": "The crystal's structure or ground state is in some doubt; see the notes after the results.", "structure": {"cell": {"a": 9.434, "b": 5.729, "c": 7.924, "beta": 108.52}, "sites": [["La", "8f", 0.1445, 0.1539, 0.1523], ["Co", "8f", 0.1428, 0.3467, 0.5204], ["Zn", "4e", 0, 0.6261, 0.25]], "relaxed_in": "r²SCAN", "starting_structure": "a calculated one from the Alexandria database"}, "values": {"filled_shells": {"La 5d": {"electrons_per_atom": 2.6, "centre_eV": -1.99, "lower_mark_eV": -4.6, "upper_mark_eV": -0.4}, "La 4f": {"electrons_per_atom": 0.2, "centre_eV": -1.3, "lower_mark_eV": -2.9, "upper_mark_eV": -0.3}, "Co 3d": {"electrons_per_atom": 7.9, "centre_eV": -1.61, "lower_mark_eV": -2.7, "upper_mark_eV": -0.6}, "Zn 3d": {"electrons_per_atom": 9.9, "centre_eV": -7.12, "lower_mark_eV": -7.2, "upper_mark_eV": -7.0}}, "states_at_the_fermi_level_per_eV_per_atom": 0.58, "mean_states_per_eV_per_atom_in_ranges_from_the_fermi_level": {"−1.5 to 0 eV": 1.42, "−0.3 to 0 eV": 0.78, "0 to 0.3 eV": 0.61, "0 to 1.5 eV": 0.93}, "shares_at_the_fermi_level_percent": {"Co 3d": 39, "La 5d": 36, "La 4f": 4, "the rest": 20}, "states_at_the_fermi_level_per_eV_per_atom_of_its_element": {"La 5d": 0.53, "La 4f": 0.061, "Co 3d": 0.57, "Zn 3d": 0.008}}, "ground_state": {"method": "r²SCAN", "program": "our DFT code", "energy_above_hull_meV_per_atom": 120, "magnetic_order": "antiferromagnetic"}, "notes_on_the_results": {"notes": ["Within 1.5 eV of the Fermi level the density of states, per eV and atom and averaged over about 0.1 eV, is highest (2.27) at −1.35 eV. It stays above half of that from −2.68 to −0.83 eV, which reaches beyond those 1.5 eV. Within 1.5 eV of the Fermi level it is lowest (0.56) at +0.05 eV.", "The remaining notes are on the crystal's structure and ground state.", "Learned potentials relaxed some other structures of this formula and put them higher, and DFT didn't calculate them, so one may still be lower."]}, "run_times": {"this_property": ["Our DFT code, r²SCAN single point with density of states (20 atoms, 120 k-points, 864-point k-mesh for the density of states, spin-polarised): 5.0 min on 16 vCPUs (AMD EPYC)."]}}